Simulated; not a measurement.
{"formula": "Ba3Te2Se", "space_group": "P-3m1", "property": "effective masses", "method": {"name": "r²SCAN+rVV10 without spin–orbit coupling or phonons, as the bare bands' conductivity masses, averaged over each edge's carriers at 300 K", "program": "The DFT code and BoltzTraP2 26.3.1", "known_error": "In our tests against HSE06 with spin–orbit coupling, r²SCAN's mean masses were 8% off for the electrons of 12 semiconductors and 13% off for the holes of nine, which were mostly too light."}, "notes": ["A carrier's mass is the harmonic mean over directions.", "The distance to the next band is the least at one k-point, among the states within 0.1 eV of the edge.", "Spin–orbit coupling on its heavy atoms can change the masses markedly.", "Spin–orbit coupling splits a degenerate valence top, and can make the holes' density-of-states mass lighter.", "The remaining notes are on the crystal's structure and ground state.", "The gap in r²SCAN+rVV10 is typically 20 to 30% too narrow, by our tests.", "With spin–orbit coupling a gap in r²SCAN+rVV10 is usually too narrow, so it needn't be nearer the real one than the gap without."], "values": {"electron_mass_mₑ": 0.4, "electron_masses_by_direction_mₑ": {"in the ab plane": 0.39, "along c": 0.4}, "electron_density_of_states_mass_mₑ": 0.99, "effective_density_of_conduction_states_at_300_K_per_cm3": 2.5e+19, "conduction_bottom_at": "M", "distance_to_the_next_conduction_band_eV": 1.26, "hole_mass_mₑ": 0.77, "hole_masses_by_direction_mₑ": {"in the ab plane": 0.7, "along c": 0.97}, "hole_density_of_states_mass_mₑ": 1.3, "effective_density_of_valence_states_at_300_K_per_cm3": 3.6e+19, "valence_top_at": "Γ", "distance_to_the_next_valence_band_eV": 0.0}, "structure": {"cell": {"a": 4.859, "c": 11.935}, "sites": [["Ba", "1a", 0, 0, 0], ["Ba", "2d", "1/3", "2/3", 0.3464], ["Te", "2d", "1/3", "2/3", 0.8269], ["Se", "1b", 0, 0, 0.5]], "relaxed_in": "r²SCAN+rVV10", "starting_structure": "a calculated one from the Open Quantum Materials Database"}, "ground_state": {"method": "r²SCAN+rVV10", "program": "dft", "energy_above_hull_meV_per_atom": 11, "magnetic_order": "none"}, "notes_on_the_results": {"notes": ["Two bands meet at the valence top."]}, "run_times": {"this_property": ["r²SCAN+rVV10 single point with band energies (6 atoms, 50 k-points, bands at 31 k-points): 9 s on 4 vCPUs (AMD EPYC).", "r²SCAN+rVV10 single point with band energies, 5 runs (6 atoms, 50 k-points): from 9 s (bands at 253 k-points) to 11 s (bands at 320 k-points) on 16 vCPUs (AMD EPYC), summing to 48 s.", "BoltzTraP2, band interpolation and Boltzmann transport (6 atoms, 5 bands, 677 irreducible k-points): 14 s on 4 vCPUs (Intel Xeon).", "Together these used 14 vCPU-minutes."]}}